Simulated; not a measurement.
{"formula": "Ba3Pd2Ag3", "space_group": "Cmcm", "property": "Bader charges", "method": {"name": "r²SCAN, with Bader's analysis of the density", "program": "our DFT code", "known_error": "In our tests on over 100 crystals, our DFT code's and VASP's mean charges of an element differed by 0.01 e in the median, and by about 0.3 e at most, in perchlorates, where our DFT code's match a calculation with all the electrons."}, "notes": ["Sites are numbered by element in the order of the structure's list, and are given only where an element's atoms differ by 0.05 e or more.", "A Bader charge is not an oxidation state: in a salt it's usually smaller, and in an alloy it also counts how the atoms share the space.", "Our own script averages the atoms' charges, and gives any maximum of the density on a bond between two like atoms of a non-metal or metalloid to those atoms.", "Electrons between the atoms, as in an electride, count as an atom's unless the density has a maximum there."], "values": {"mean_charges_e": {"Ba": 1.26, "Pd": -0.94, "Ag": -0.63}, "charges_of_unlike_sites_e": {"Ag1": -0.8, "Ag2": -0.55}, "mean_basin_volumes_Å3": {"Ba": 29.3, "Pd": 29.8, "Ag": 30.5}}, "structure": {"cell": {"a": 4.617, "b": 11.976, "c": 17.292}, "sites": [["Ba", "4c", 0, 0.0923, 0.25], ["Ba", "8f", 0, 0.3656, 0.0872], ["Pd", "8f", 0, 0.3356, 0.6194], ["Ag", "4c", 0, 0.8, 0.25], ["Ag", "8f", 0, 0.0819, 0.0558]], "relaxed_in": "r²SCAN", "starting_structure": "a calculated one from the Alexandria database"}, "ground_state": {"method": "r²SCAN", "program": "our DFT code", "energy_above_hull_meV_per_atom": 30, "magnetic_order": "none"}, "run_times": {"this_property": ["Our DFT code, r²SCAN single point with Bader charges (16 atoms, 216 k-points): 55 s on 16 vCPUs (Intel Xeon)."]}}